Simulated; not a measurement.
{"formula": "Cu2InGaS4", "space_group": "I-4", "property": "electric field gradients and quadrupole couplings", "method": {"name": "r²SCAN", "program": "dft", "known_error": "In our tests on 74 crystals, 83 quadrupole couplings of various elements lay typically 10% from the measured ones, and within 25% four times in five, though small ones can be far off."}, "notes": ["The gradients are for atoms at rest. Vzz is the tensor's principal value of largest size. A coupling is the size of eQVzz/h, for the isotope's tabulated quadrupole moment Q (Stone, IAEA, INDC(NDS)-0833, 2021). A site's number counts its element's sites in the structure's order.", "Spin–orbit coupling is left out, which can move the gradients at and beside In. In our tests it moved some heavy elements' by next to nothing, and Bi's in Bi₂Se₃ by over half.", "The remaining notes are on the crystal's structure and ground state.", "r²SCAN puts Cu's and Ag's filled d levels too high, so such a compound's gap is typically 0.6 to 1.1 eV too narrow, and can close."], "values": {"sites": {"Cu1": {"Vzz_1e21_V_per_m2": -0.55, "asymmetry": 0.0, "Vzz_axis": "along c", "isotope": "63Cu", "quadrupole_coupling_size_MHz": 2.95, "highest_NQR_line_MHz": 1.48}, "Cu2": {"Vzz_1e21_V_per_m2": 1.57, "asymmetry": 0.0, "Vzz_axis": "along c", "isotope": "63Cu", "quadrupole_coupling_size_MHz": 8.33, "highest_NQR_line_MHz": 4.17}, "In": {"Vzz_1e21_V_per_m2": -1.43, "asymmetry": 0.0, "isotope": "115In", "quadrupole_coupling_size_MHz": 26.7, "highest_NQR_line_MHz": 4.46}, "Ga": {"Vzz_1e21_V_per_m2": 0.35, "asymmetry": 0.0, "isotope": "69Ga", "quadrupole_coupling_size_MHz": 1.45, "highest_NQR_line_MHz": 0.723}, "S": {"Vzz_1e21_V_per_m2": -6.85, "asymmetry": 0.77, "isotope": "33S", "quadrupole_coupling_size_MHz": 11.5, "highest_NQR_line_MHz": 6.29}}}, "structure": {"cell": {"a": 5.416, "c": 10.839}, "sites": [["Cu", "2a", 0, 0, 0], ["Cu", "2c", 0, 0.5, 0.25], ["In", "2b", 0, 0, 0.5], ["Ga", "2d", 0, 0.5, 0.75], ["S", "8g", 0.2342, 0.2363, 0.8685]], "relaxed_in": "r²SCAN", "starting_structure": "a calculated one from the Open Quantum Materials Database"}, "ground_state": {"method": "r²SCAN", "program": "dft", "energy_above_hull_meV_per_atom": 4, "magnetic_order": "none"}, "notes_on_the_results": {"notes": ["By Löwdin's projections, Cu1's d orbitals hold 9.81 electrons, and dxy + dx²−y² − (dxz + dyz)/2 − dz² is +0.02, with z along the axis of Vzz; Cu2's d orbitals hold 9.82 electrons, and dxy + dx²−y² − (dxz + dyz)/2 − dz² is 0.00, with z along the axis of Vzz. These counts move charge from anions to cations, so they compare only between sites with like neighbours, and to about 0.03 electron. A positive imbalance makes Vzz more positive, but uneven p orbitals, which aren't counted, often outweigh it."]}, "run_times": {"this_property": ["r²SCAN single point with electric field gradients (8 atoms, 245 k-points): 7 s on 4 vCPUs (AMD EPYC).", "r²SCAN single point (8 atoms, 245 k-points): 24 s on 4 vCPUs (AMD EPYC).", "Together these used 2.1 vCPU-minutes."]}}